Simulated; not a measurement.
{"formula": "NaVSe2", "space_group": "R-3m", "property": "magnetic ground state among collinear orders", "method": {"name": "r²SCAN", "program": "dft", "known_error": "On metals of V to Ni other than oxides and halides in our tests, it told rightly whether a magnet has a net moment or is an antiferromagnet in 82 of 96, made strong magnets' net moments 14% too large on average, and gave moments to 13 of 22 that have no magnetic order. Its competing phases and elements may have used one too. Put on one zero, their energies agreed within 0.13 meV per atom in nine of ten, but about one magnetic run in fifty ended in another state."}, "notes": ["The moments are spins alone, and a site's is that within a sphere whose radius is about 0.4 of its atom's shortest bond.", "The polarisation is averaged over about 0.1 eV.", "Without a U, r²SCAN can turn an insulating sulfide or selenide with moments into a metal, as r²SCAN did GaV₄S₈ in our tests, though most such metals had no gap in HSE06 either.", "r²SCAN can give a metal moments that are too large, or that the real one lacks, and can choose the wrong order."], "caution": "Some of these results are doubtful; see the notes after them.", "structure": {"cell": {"a": 3.754, "c": 20.597}, "sites": [["Na", "3a", 0, 0, 0], ["V", "3b", 0, 0, 0.5], ["Se", "6c", 0, 0, 0.2361]], "relaxed_in": "r²SCAN", "starting_structure": "a calculated one from the Materials Project"}, "values": {"magnetic_order": "ferromagnetic", "kind_of_order_is_decided_in_this_method": false, "net_moment_μB_per_formula_unit": 2.0, "magnetisation_T": 0.28, "site_moments_μB": {"V": 1.9, "Se": -0.07}, "spin_polarisation_at_fermi_level_percent": 100, "whole_band_gap_of_the_insulating_spin_eV": 1.25, "list_of_orders_from_another_structure_or_filling": [{"order": "spins opposed in 1/3 of the V–V pairs at 3.79 Å, 2/3 at 6.56 Å and 1/6 at 7.11 Å", "energy_meV_per_magnetic_atom": -0.5}, {"order": "spins opposed in none of the V–V pairs at 3.79 Å, none at 6.56 Å and all at 7.11 Å", "energy_meV_per_magnetic_atom": -0.1}, {"order": "spins opposed in none of the V–V pairs at 3.79 Å, none at 6.56 Å and half at 7.11 Å", "energy_meV_per_magnetic_atom": 0.0}, {"order": "parallel spins", "energy_meV_per_magnetic_atom": 0}]}, "ground_state": {"method": "r²SCAN", "program": "dft", "energy_above_hull_meV_per_atom": 0}, "notes_on_the_results": {"notes": ["By their coarse meshes of k-points, the list's energies can be several meV off.", "The runs in the list of orders had another structure, spin state or filling of the orbitals than the ground state, so their energies don't measure the coupling of its spins.", "The magnetic order is undecided, since an order that lay near or below parallel spins in rougher runs has no final run on this structure. The values are for the lowest that has one.", "This is the lowest state found from eight collinear starts. The list's distances and energies, per V, are from rougher runs with fewer k-points, on the structure to which parallel spins first relaxed. With the two compared states relaxed and with the full k-points, the best other state (spins opposed in 2/3 of the pairs at 3.79 Å, 2/3 at 6.56 Å and 1/3 at 7.11 Å) lies 26 meV per V higher. The list leaves out further states, from +11.1 up.", "Parallel spins gain 34 meV per V by a distortion that changes the crystal's symmetry, to which an opposed order led.", "A distortion to a lower symmetry strains the crystal by up to 1.4%, which is averaged out in the structure that is given. Before that averaging, V has 6 Se (4 at 2.59 and 2 at 2.62 Å).", "Another order, which lay 0.5 meV per V below parallel spins in the rougher runs, has no final run on this state's structure. So their lead may be smaller.", "It is a half-metal, with its gap in the minority spin."]}}